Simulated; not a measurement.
{"formula": "VRhSb", "space_group": "F-43m", "property": "optical response and colour of a metal", "method": {"name": "r²SCAN", "program": "dft", "known_error": "In our tests on 21 metals, its reflectance near 633 nm missed the measured one by 4 percentage points in the median, but by 19 to 28 in copper, TiN and AuAl₂, and in an earlier test by 38 in VN."}, "notes": ["The spectrum is that of independent particles, without local fields or spin–orbit coupling. The free electrons' damping isn't calculated, but taken as 0.1 eV. The transitions between bands are smeared by 0.1 eV, and their lifetimes, which would smooth peaks and dips, are left out.", "A reflectance is a flat surface's at normal incidence, and the colour is that of its mirror reflection in daylight. They and ε are means over polarisations. The film is free-standing and has that mean ε, and the sunlight is AM1.5G. The sphere is far smaller than the wavelength, and a value for a range is a mean over photon energy. The dip is the lowest clear local minimum from 390 to 750 nm, and its place is only rough.", "These are the figures of the magnetic order that is given, and can change much with that order. The plasma energy and colour can be far off if the moments are false. Its magnetic order, with its orbitals, has less symmetry than the structure, and so adds to any difference between polarisations. Domains, or warmth, would average that part out.", "The lowest plasmon is taken as the first energy at which ε₁ rises through zero with an ε₂ under 2, or under 5 if that zero is sharp. The strongest peak of energy loss can lie far higher. Over 8 eV ε₁ often grazes zero, so the plasmon can be many eV wide, and another zero could have counted. Its energy hasn't been tested against measurement.", "The remaining notes are on the crystal's structure and ground state.", "r²SCAN can give a metal moments that are too large, or that the real one lacks, and can choose the wrong order.", "r²SCAN's large moments on V made several metals' volumes over 5% too large in our tests."], "caution": "The crystal's structure or ground state is in some doubt; see the notes after the results.", "values": {"unscreened_plasma_energy_of_free_electrons_eV": 2.46, "polarisation_of_plasmon_and_onset": "in the direction in which the crystal conducts best", "lowest_plasmon_eV": 16.06, "interband_onset_eV": null, "reflectance_percent": {"450 nm": 44, "550 nm": 49, "633 nm": 42, "650 nm": 41}, "permittivity_at_633_nm": {"ε1": 16, "ε2": 12}, "dip_in_reflectance": {"wavelength_nm": 740, "reflectance_percent": 38}, "interband_ε2": {"0.5 eV": 45, "0.75 eV": 20, "1 eV": 12, "1.25 eV": 20, "1.5 eV": 13, "2 eV": 13, "3 eV": 17, "5 eV": 6.9}, "colour_CIELAB": {"L*": 74, "a*": -6, "b*": 2, "C*": 6}, "sunlight_absorbed_by_an_opaque_piece_percent": 54, "daylight_through_a_10_nm_film_percent": 22, "width_of_hyperbolic_range_eV": null, "absorption_of_a_small_sphere_in_water_um2_per_um3": {"400 to 700 nm": 9.4, "700 to 1350 nm": 5.4}, "mean_interband_ε2_from_800_to_2500_nm": 19}, "structure": {"cell": {"a": 6.067}, "sites": [["V", "4a", 0, 0, 0], ["Rh", "4c", 0.25, 0.25, 0.25], ["Sb", "4b", 0.5, 0.5, 0.5]], "relaxed_in": "r²SCAN", "starting_structure": "a calculated one from the Open Quantum Materials Database"}, "ground_state": {"method": "r²SCAN", "program": "dft", "energy_above_hull_meV_per_atom": 3, "magnetic_order": "antiferromagnetic"}, "notes_on_the_results": {"notes": ["The free electrons' plasma energy is 2.46 eV (2.7 along a, 2.7 along b and 1.9 along c). The plasmon is given for light polarised in the direction in which the crystal conducts best. That polarisation's ε₁ first rises through zero at 0.90 eV, but with an ε₂ of 18 that is too damped to count as a plasmon. The lowest zero that is sharp, or has little loss, is the plasmon at 16.06 eV.", "Up to 8 eV, the mean ε₂ of the transitions between bands has local peaks of 21 at 1.3 eV, 22 at 2.4 eV and 8.1 at 5.8 eV. For light polarised in the direction in which the crystal conducts best, the ε₂ of the transitions between bands is already over 1 at 0.3 eV, the lowest energy that is looked at, so no onset is given. A clear window, in which it stays under 1 just above the plasmon, is looked for only where the plasmon lies under 5 eV.", "At 633 nm, depending on the polarisation, the reflectance runs from 41 to 46%, a contrast of 5 points.", "Between 0.5 and 5 eV, a small sphere of it in water absorbs with its most prominent peak at 1.52 eV, where its cross-section for each volume is 8.1 μm² per μm³ and ε is 3.4 + 13i for the polarisation that absorbs most. By 5 eV that cross-section has risen further, to 76. The sphere's plasmon needs ε₁ near −3.5 and a small ε₂.", "From 5.31 eV to 5.67 eV, ε₁ is negative for one polarisation and positive for another, and that is the widest of several such stretches. But to count as hyperbolic it has to be larger in size than ε₂ in both, and no such range is 0.05 eV wide. Within that stretch it comes nearest at 5.37 eV, where ε is −0.65 + 6.2i along a and 0.69 + 6.3i along c.", "The order of its spins splits polarisations that the structure makes alike, so its contrast between polarisations and any hyperbolic range may owe something to that order, and aren't given as values.", "The remaining notes are on the crystal's structure and ground state.", "In its magnetic order, a distortion strains the crystal by up to 0.9%, which is averaged out in the structure that is given."]}, "run_times": {"this_property": ["r²SCAN single point with independent-particle optics (6 atoms, 768 k-points, 384-point k-mesh for the optics, 100 bands, k·p interpolation between the k-points, spin-polarised): 1.9 min on 4 vCPUs (AMD EPYC)."]}}